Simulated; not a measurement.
{"formula": "CdSnAs2", "space_group": "I-42d", "property": "the electronic and static permittivities, Born charges and optical vibrations at Γ", "method": {"name": "the dielectric response, starting from the crystal as relaxed in r²SCAN0", "program": "our DFT code", "as_run": ["Our DFT code calculated the response to a field and the vibrations at Γ by perturbation theory in r²SCAN0, for the relaxed crystal. The force constants come from a coarser k-mesh than usual, on which soft polar vibrations come out too soft."], "in_general": "Perturbation theory gives the electronic permittivity and, except in most magnets, the Born charges. Where it can't take the ground state's functional, another stands in. Harmonic vibrations give the ions' part. Against measurements, r²SCAN's electronic permittivity was typically 5% off (HSE06's 2%), at worst 31% high or 66% low, and the top frequency 3%. Across 120 crystals, r²SCAN's static permittivity was typically 4% off below 20, and 21% above. Our DFT code gives the electrons' response and force constants. A repeat uses VASP. Our own scripts take slopes where runs give only forces or Berry phases, impose symmetry and sum rules, find the modes, and apply Gonze and Lee's formulas."}, "caution": "Some of these results are doubtful; see the notes after them.", "structure": {"cell": {"a": 6.107, "c": 11.934}, "sites": [["Cd", "4a", 0, 0, 0], ["Sn", "4b", 0, 0, 0.5], ["As", "8d", 0.2567, 0.25, 0.125]], "relaxed_in": "r²SCAN0", "starting_structure": "a calculated one from the Materials Project"}, "values": {"electronic_permittivity": null, "static_permittivity": null, "refractive_index": null, "birefringence": null, "lowest_optical_vibration_at_Γ_in_cm⁻¹": null, "highest_vibration_at_Γ_without_the_longitudinal_shift_in_cm⁻¹": null, "highest_vibration_at_Γ_with_the_longitudinal_shift_in_cm⁻¹": null}, "notes_on_the_results": {"notes": ["Our DFT code calculated the response to a field and the vibrations at Γ by perturbation theory in r²SCAN0, for the relaxed crystal. The force constants come from a coarser k-mesh than usual, on which soft polar vibrations come out too soft.", "This tool's values are printed only as calculated, and are too unsure to count as results. The response to a field didn't converge with the k-points of our usual mesh, and no finer one was run.", "Electronic permittivity ε∞, with the ions held: 10.06 in the plane of a and b and 10.57 along c, with a mean of 10.23. Well below the gap and above the vibrations, the mean gives a refractive index of 3.198, and the birefringence is 0.080, with the higher index for a field along c.", "Born charges in e, as means over directions: Cd +2.28, Sn +2.42, As −2.35.", "Static permittivity, with the ions free and the cell held: 12.7 in the plane of a and b and 12.9 along c, with a mean of 12.8. Of the 2.53 that the ions add to the mean, 0.59 comes from the vibration at 199 cm⁻¹ (kinetic energy 70% As and 25% Cd), 0.54 from that at 225 cm⁻¹ (59% As and 37% Sn) and 0.43 from that at 236 cm⁻¹ (64% As and 36% Sn). The lowest vibration that adds 0.1 or more is at 140 cm⁻¹ (56% Cd and 36% Sn), and adds 0.31. The polar vibrations' mean frequency, weighted by what each adds and taken over inverse squares, is 198 cm⁻¹. That leaves out those under 140 cm⁻¹, which together add only 0.06.", "Optical vibrations at Γ, without the longitudinal shift, in cm⁻¹: 49* (×2), 65*, 70, 82* (×2), 140* (×2), 167, 182, 188, 195* (×2), 199*, 204, 225* (×2), 230, 236* (×2), 241*. Those marked * are infrared-active. The lowest one's kinetic energy is 60% Cd, 28% As and 12% Sn, and the highest one's 70% As and 30% Sn. With the field that a long polar wave brings, the highest frequency in any direction is 251 cm⁻¹."], "on_the_method": {"caveats": ["This tool's values are printed only as calculated, and are too unsure to count as results."]}}, "run_times": {"this_calculation": ["Our DFT code, r²SCAN0 DFPT Γ-point phonons with their ground state (8 atoms, 3×3×3 k-mesh): 8.8 min on 16 vCPUs (Intel Xeon).", "Our DFT code, r²SCAN0 single point (8 atoms, 36 k-points): 49 s on 16 vCPUs (AMD EPYC).", "Our DFT code, r²SCAN0 DFPT permittivity and Born charges with their ground state (8 atoms, 36 k-points): 6.2 min on 16 vCPUs (AMD EPYC).", "Together these used 4.2 vCPU-hours."]}}